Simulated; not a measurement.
{"formula": "K6WAs4", "space_group": "P6_3mc", "property": "Bader charges", "method": {"name": "r²SCAN+rVV10, with Bader's analysis of the density", "program": "our DFT code", "known_error": "In our tests on over 100 crystals, our DFT code's and VASP's mean charges of an element differed by 0.01 e in the median, and by about 0.3 e at most, in perchlorates, where our DFT code's match a calculation with all the electrons."}, "notes": ["Sites are numbered by element in the order of the structure's list, and are given only where an element's atoms differ by 0.05 e or more.", "A Bader charge is not an oxidation state: in a salt it's usually smaller, and in an alloy it also counts how the atoms share the space.", "Our own script averages the atoms' charges, and gives any maximum of the density on a bond between two like atoms of a non-metal or metalloid to those atoms.", "The values leave out spin–orbit coupling."], "caution": "The crystal's structure or ground state is in some doubt; see the notes after the results.", "structure": {"cell": {"a": 10.213, "c": 8.063}, "sites": [["K", "6c", 0.1456, 0.8544, 0], ["K", "6c", 0.4689, 0.5311, 0.3157], ["W", "2b", "1/3", "2/3", 0.7066], ["As", "2b", "1/3", "2/3", 0.0034], ["As", "6c", 0.2039, 0.7961, 0.6118]], "relaxed_in": "r²SCAN+rVV10", "starting_structure": "a calculated one from the Alexandria database"}, "values": {"mean_charges_e": {"K": 0.76, "W": 0.93, "As": -1.37}, "charges_of_unlike_sites_e": {"As1": -1.32, "As2": -1.38}, "mean_basin_volumes_Å3": {"K": 23.6, "W": 19.7, "As": 47.1}}, "ground_state": {"method": "r²SCAN+rVV10", "program": "our DFT code", "energy_above_hull_meV_per_atom": 0, "magnetic_order": "none"}, "notes_on_the_results": {"notes": ["The basins leave out 4% of the cell, where the density is under 0.001 electrons per bohr³.", "The remaining notes are on the crystal's structure and ground state.", "At its size, the gap in r²SCAN+rVV10 is typically 20 to 40% too narrow, by our tests, and can be under half the real one."]}, "run_times": {"this_property": ["Our DFT code, r²SCAN+rVV10 single point with Bader charges (22 atoms, 80 k-points): 29 s on 16 vCPUs (Intel Xeon)."]}}